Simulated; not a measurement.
{"property": "formation energy and charge levels of a defect in a 2D semiconductor or insulator", "host": "monolayer MoTe₂ (2H)", "formula": "MoTe2", "defect": "Lu on a site of Mo", "symbol": "Lu_Mo", "series": ["Atoms on a site of Mo, in monolayer MoTe₂, with what is put in changing", "Monolayers with Lu on the site of a cation, with the host changing"], "method": "Plane-wave PAW DFT in our DFT code, on a free-standing monolayer that repeats only in its plane, with no symmetry and no vibrations. r²SCAN+rVV10 made 63 rough relaxations in a cell of 36 sites at one k-point, from different sites, remade bonds, random moves and net spins, and from the lowest neutral shapes among 120 relaxations in a learned potential. The search had no starts from the learned potential PET-MAD. In 3,051 other cases its starts gave a neutral form over 0.1 eV (4% of a typical gap) below the other first starts' in 1.0%, and such a form of another defect in 2.4%. That test covered only neutral states. r²SCAN+rVV10 relaxed the lowest few at each charge in the main cell of 108 sites at Γ, and HSE06, which has no dispersion here, relaxed the lowest few of those, and each charge's shape at the next. r²SCAN+rVV10 also tried HSE06's lowest. rev-vdW-DF2 relaxed only r²SCAN+rVV10's lowest, or failing that HSE06's. Each of these three functionals has its own lattice, which is held. Forces were brought under 0.025 eV/Å. The charges from −2 to +2 were tried. The screened hybrid is a single point on HSE06's structure. It is r²SCAN with a share of exact exchange that follows the sheet's calculated screening, from 5% at short range to 100% at long range. Spin–orbit coupling is only in the values that name it, which are single points with any moment along the normal. Each listed charge's lowest state in the main cell was tested by our DFT code's search for lower electronic states. A charged cell is corrected to a lone defect by our own form of the dielectric-slab correction (after Komsa and others, Phys. Rev. X 4, 031044), with r²SCAN+rVV10's static polarisabilities and the far atoms' potentials. The large cell has 243 sites.", "lab_check_and_known_error": "This kind missed its lab check for levels, sites and ionisation energies, and passed it for the type of doping. The levels were measured by tunnelling in Mo and W dichalcogenides on substrates, while these sheets are free, and are themselves uncertain by 0.1 to 0.35 eV. With spin–orbit shifts added, HSE06's one-electron levels missed 21 measured depths by 0.30 eV on average (14% of the gap, against a mark of 10%), mostly by being shallower, and ordered 87% of clearly different pairs rightly. Its charge transition levels missed 12 by 0.29 eV (15%), the screened hybrid's by 0.27 (14%), and both ordered only 55% rightly. HSE06 had the measured type of doping in 24 of 26 cases, and the site, shape or spin in 10 of 14, some of them measured on thicker crystals, and two hosts' ionisation energies missed by 3% on average. Before doubtful measurements were set aside those were 25 of 29, 10 of 15 and, for three hosts, 6%. No formation energy was checked against a measurement. In r²SCAN+rVV10, and mostly in Mo and W dichalcogenides, a cell about twice as large moved formation energies and levels by 0.02 eV on average (under 1% of the mean energy or gap), though a shallow carrier's can move by 0.2. In that functional VASP repeated 49 formation energies to 0.02 eV on average (0.7% of their mean size), and 99 levels to under 0.01 eV (0.3% of the gap). In 59 cases from across this kind, a search with three times the starts found an HSE06 state that was over 0.1 eV lower (4% of a typical gap) at 10 of 195 charges, by up to 0.85 eV, though at none in a Mo or W dichalcogenide.", "definitions": "A defect counts as named while its guests stay near their sites and no other atom leaves its own by most of a bond. Other defects of the same atoms, such as swaps, weren't searched in full. Charge transition levels are thermodynamic, between the lowest shapes and spins found at each charge, and include the weakly screened energy of charging a sheet in vacuum. Of the band gaps, only the screened hybrid's and G₀W₀'s have that energy too, so a level just beyond another method's edge (a negative depth) can be inside a free sheet's gap. The screened hybrid's depths can be a few tenths of an eV too large, as its gap is mostly wider than G₀W₀'s and lacks spin–orbit coupling. A substrate or a dielectric would narrow the gap, and make donors and acceptors shallower. A carrier spreads over the cell if its mean weight on the outer half of the atoms is over 60% of that on all. A charge that is only such a carrier isn't counted, and a method that doesn't hold a charge has no value for its levels. A defect that is positive at mid-gap acts as a donor, and one that is negative as an acceptor, while a neutral one may still be a deep trap. There two charges are given where a level lies within 0.1 eV, and a neutral defect's spread carrier counts as given up. The screening length is 2π times the in-plane polarisability. One-electron levels are Kohn–Sham eigenvalues above that method's valence band, aligned by the far atoms with no charge correction. They're among the ten bands on either side of the last filled one, less those that spread over the cell. Without spin or spin–orbit coupling each holds two electrons. HSE06's solid reservoirs have r²SCAN+rVV10's cells, which are scaled to its own minimum unless they hold layers, chains or molecules. In a limit that is rich in one of the host's elements, the monolayer sets the other's, and no further compound is considered. A method in which the monolayer is unstable against its elements has no such limits. Heights count from the bent sheet, and nearest atoms are in Å from the defect's middle, with z along the normal. Moments are Hirshfeld's. A small v is a vacancy.", "notes": ["Lu_Mo(0) has another spin within 0.05 eV in HSE06, so its spin is undecided.", "Lu_Mo(-1) has another spin within 0.05 eV in HSE06, so its spin is undecided.", "Lu_Mo(-1) has opposed moments in HSE06, which favours them, so it may be a broken-symmetry stand-in for the true spin state. Its largest moment is 0.6 μB there, and 0.6 in r²SCAN+rVV10.", "Lu_Mo(-2) has opposed moments in HSE06, which favours them, so it may be a broken-symmetry stand-in for the true spin state. Its largest moment is 0.7 μB there, and 0.5 in r²SCAN+rVV10.", "At the charge +2, r²SCAN+rVV10 didn't hold a further hole at the defect.", "In the screened hybrid the charge +1 is stable over less than 0.15 eV, which is within the method's error."], "host_values": {"lattice_constants_Å": {"HSE06": [3.512], "r²SCAN+rVV10": [3.54], "rev-vdW-DF2": [3.538]}, "bonds_in_HSE06_Å": {"Mo–Te": [2.7]}, "band_gap_eV": {"HSE06": 1.57, "screened hybrid": 1.9, "r²SCAN+rVV10": 1.17, "rev-vdW-DF2": 1.11, "r²SCAN+rVV10 with spin–orbit coupling": 1.04, "G₀W₀ from r²SCAN, on HSE06's structure": 1.67}, "valence_band_from_the_vacuum_eV": {"HSE06": -5.22, "screened hybrid": -5.4, "r²SCAN+rVV10": -5.08, "rev-vdW-DF2": -5.08, "r²SCAN+rVV10 with spin–orbit coupling": -4.95}, "static_screening_length_in_r²SCAN+rVV10_Å": 67.6, "carriers_trapped_by_the_perfect_sheet": {"about": "In the same cells and methods, the sheet with no defect was searched for a pair of holes or of electrons that traps itself, from joined atoms and broken bonds, and in HSE06 for a single carrier, from a few distortions. A positive depth means that they are lower trapped than in the band, and a negative one that the state is metastable. No barrier to trapping was calculated, and none of this was checked against a measurement.", "states": [{"carriers": "an electron", "structure_in_HSE06": "No bond is made or broken. The largest moment is 0.78 μB, on Mo.", "transition": "(0/-1)", "below_the_conduction_band_eV": {"HSE06": -0.06, "screened hybrid": 0.02}}, {"carriers": "two electrons", "structure_in_HSE06": "No bond is made or broken. The largest moment is 0.80 μB, on Mo.", "transition": "(0/-2)", "below_the_conduction_band_eV": {"HSE06": -0.33, "screened hybrid": -0.24}}]}, "formation_energy_eV_per_formula_unit": {"HSE06": -1.0, "r²SCAN+rVV10": -0.66, "rev-vdW-DF2": -0.53}}, "formation_energy_when_neutral_eV": {"from hcp Lu and bcc Mo": {"HSE06": -0.45, "r²SCAN+rVV10": -0.68, "rev-vdW-DF2": -0.24, "r²SCAN+rVV10 in the large cell": -0.69}, "on the two limits": "They are lower bounds, since a guest's own compounds with the host's elements may form first, which can raise them by several eV.", "Mo-rich, with Lu from hcp Lu": {"HSE06": -0.45, "r²SCAN+rVV10": -0.68, "rev-vdW-DF2": -0.24}, "Te-rich, with Lu from hcp Lu": {"HSE06": -1.45, "r²SCAN+rVV10": -1.34, "rev-vdW-DF2": -0.78}}, "charge_with_the_Fermi_level_at_mid_gap": {"HSE06": "0 or -1", "screened hybrid": "0 or -1", "r²SCAN+rVV10": "0 or -1", "rev-vdW-DF2": "0 or -1"}, "charges_stable_within_the_gap": {"HSE06": [0, -1, -2], "screened hybrid": [1, 0, -1, -2]}, "charge_transition_levels": [{"transition": "(+1/0)", "from_the_vacuum_eV": {"HSE06": -5.36, "screened hybrid": -5.32, "rev-vdW-DF2": -5.26}, "above_the_valence_band_eV": {"HSE06": -0.14, "screened hybrid": 0.08, "rev-vdW-DF2": -0.18}, "below_the_conduction_band_eV": {"HSE06": 1.71, "screened hybrid": 1.83, "rev-vdW-DF2": 1.29}}, {"transition": "(0/-1)", "from_the_vacuum_eV": {"HSE06": -4.46, "screened hybrid": -4.45, "r²SCAN+rVV10": -4.49, "rev-vdW-DF2": -4.58, "r²SCAN+rVV10 with spin–orbit coupling": -4.47, "r²SCAN+rVV10 in the large cell": -4.5}, "above_the_valence_band_eV": {"HSE06": 0.75, "screened hybrid": 0.95, "r²SCAN+rVV10": 0.58, "rev-vdW-DF2": 0.5, "r²SCAN+rVV10 with spin–orbit coupling": 0.47, "r²SCAN+rVV10 in the large cell": 0.57}, "below_the_conduction_band_eV": {"HSE06": 0.82, "screened hybrid": 0.95, "r²SCAN+rVV10": 0.59, "rev-vdW-DF2": 0.61, "r²SCAN+rVV10 with spin–orbit coupling": 0.56, "r²SCAN+rVV10 in the large cell": 0.6}}, {"transition": "(-1/-2)", "from_the_vacuum_eV": {"HSE06": -3.84, "screened hybrid": -3.81, "r²SCAN+rVV10": -3.84, "rev-vdW-DF2": -3.95, "r²SCAN+rVV10 with spin–orbit coupling": -3.82, "r²SCAN+rVV10 in the large cell": -3.87}, "above_the_valence_band_eV": {"HSE06": 1.38, "screened hybrid": 1.59, "r²SCAN+rVV10": 1.24, "rev-vdW-DF2": 1.13, "r²SCAN+rVV10 with spin–orbit coupling": 1.13, "r²SCAN+rVV10 in the large cell": 1.21}, "below_the_conduction_band_eV": {"HSE06": 0.19, "screened hybrid": 0.32, "r²SCAN+rVV10": -0.06, "rev-vdW-DF2": -0.02, "r²SCAN+rVV10 with spin–orbit coupling": -0.09, "r²SCAN+rVV10 in the large cell": -0.04}}], "agreement_of_the_methods": "HSE06, r²SCAN+rVV10 and rev-vdW-DF2 agree on the sign of the formation energy from the elements, and span 0.44 eV, or 65% of the largest. HSE06, screened hybrid, r²SCAN+rVV10 and rev-vdW-DF2 agree on its charge at mid-gap, though a level lies close to there. From the vacuum, the 3 functionals' (+1/0) levels span 0.10 eV, or 6% of HSE06's gap. From the vacuum, the 4 functionals' (0/-1) levels span 0.13 eV, or 8% of HSE06's gap. From the vacuum, the 4 functionals' (-1/-2) levels span 0.14 eV, or 9% of HSE06's gap.", "states": [{"charge": 1, "method": "HSE06", "net_spin_μB": 2, "structure": "One Lu lies on a site of Mo, with 6 Te at 2.91 Å and 6 Mo at 3.65 (×2), 3.69 (×2) and 3.74 (×2) Å.", "largest_moments_μB": ["Mo 0.53", "Mo 0.53", "Mo 0.47", "Mo 0.47", "Mo 0.13", "Mo 0.13", "Lu 0.10"], "Bader_charges_e": ["Lu +1.64"], "one_electron_levels_in_the_gap_eV": {"HSE06": ["0.42: up, empty, 67% on Mo, 29% on Te", "1.03: up, empty, 75% on Mo, 25% on Te", "1.54: up, empty, 58% on Mo, 41% on Te", "0.50: down, empty, 66% on Mo, 30% on Te", "0.79: down, empty, 68% on Mo, 27% on Te, 5% on Lu", "0.88: down, empty, 64% on Mo, 29% on Te, 7% on Lu", "1.51: down, empty, 69% on Mo, 30% on Te"]}, "charge_correction_eV": 0.61, "nearest_atoms": ["Lu 0.00 0.00 0.00", "Te 0.00 2.22 1.86", "Te 0.00 2.22 -1.86", "Te 1.95 -1.15 1.83", "Te -1.95 -1.15 1.83", "Te 1.95 -1.15 -1.83", "Te -1.95 -1.15 -1.83", "Mo -1.78 3.18 0.00", "Mo 1.78 3.18 0.00", "Mo 3.69 -0.08 0.00", "Mo -3.69 -0.08 0.00", "Mo -1.96 -3.19 0.00", "Mo 1.96 -3.19 0.00"], "next_states_found": [{"higher_by_eV": {"HSE06": 0.33}, "net_spin_μB": 0, "structure": "One Lu lies on a site of Mo, with 6 Te at 2.89 (×4) and 2.94 (×2) Å and 6 Mo at 3.56 (×2), 3.69 (×2) and 3.79 (×2) Å."}]}, {"charge": 0, "method": "HSE06", "net_spin_μB": 3, "structure": "One Lu lies on a site of Mo, with 6 Te at 2.91 Å and 6 Mo at 3.67 Å.", "largest_moments_μB": ["Mo 0.51", "Mo 0.51", "Mo 0.51", "Mo 0.51", "Mo 0.51", "Mo 0.51", "Lu 0.14"], "Bader_charges_e": ["Lu +1.63"], "one_electron_levels_in_the_gap_eV": {"HSE06": ["0.97: up, empty, 74% on Mo, 25% on Te", "1.54 (×2): up, empty, 56% on Mo, 43% on Te", "0.88 (×2): down, empty, 68% on Mo, 27% on Te, 5% on Lu", "0.94: down, empty, 63% on Mo, 30% on Te, 7% on Lu"], "r²SCAN+rVV10 with spin–orbit coupling": ["0.33: empty", "0.41 (×2): empty", "0.64: empty"]}, "nearest_atoms": ["Lu 0.00 0.00 0.00", "Te 0.00 2.24 1.85", "Te 0.00 2.24 -1.85", "Te 1.94 -1.12 1.85", "Te 1.94 -1.12 -1.85", "Te -1.94 -1.12 1.85", "Te -1.94 -1.12 -1.85", "Mo -1.90 -3.14 0.00", "Mo 1.90 -3.14 0.00", "Mo -3.67 -0.07 0.00", "Mo -1.77 3.21 0.00", "Mo 3.67 -0.07 0.00", "Mo 1.77 3.21 0.00"], "next_states_found": [{"higher_by_eV": {"HSE06": 0.03}, "net_spin_μB": 1, "structure": "One Lu lies on a site of Mo, with 6 Te at 2.91 Å and 6 Mo at 3.67 Å. Its moments are opposed (a broken-symmetry state), so this isn't a true gap between multiplets."}]}, {"charge": -1, "method": "HSE06", "net_spin_μB": 2, "structure": "One Lu lies on a site of Mo, with 6 Te at 2.90 (×4) and 2.91 (×2) Å and 6 Mo at 3.61 (×2), 3.66 (×2) and 3.69 (×2) Å.", "largest_moments_μB": ["Mo 0.64", "Mo 0.61", "Mo 0.57", "Mo -0.47", "Mo 0.45", "Mo 0.38", "Mo -0.11"], "Bader_charges_e": ["Lu +1.62"], "one_electron_levels_in_the_gap_eV": {"HSE06": ["0.13: up, filled, 70% on Mo, 27% on Te", "1.15: up, empty, 67% on Mo, 32% on Te", "1.56: up, empty, 55% on Mo, 44% on Te", "0.16: down, filled, 68% on Mo, 28% on Te", "0.96: down, empty, 63% on Mo, 30% on Te, 7% on Lu", "1.05: down, empty, 66% on Mo, 28% on Te, 5% on Lu"], "r²SCAN+rVV10 with spin–orbit coupling": ["0.10 (×2): filled", "0.46: empty", "0.52: empty", "0.81: empty"]}, "charge_correction_eV": 0.66, "nearest_atoms": ["Lu 0.00 0.00 0.00", "Te 1.91 -1.10 1.87", "Te 1.91 -1.10 -1.87", "Te -0.01 2.22 1.86", "Te -0.01 2.22 -1.86", "Te -1.95 -1.12 1.85", "Te -1.95 -1.12 -1.85", "Mo 3.61 0.00 0.00", "Mo 1.79 3.14 0.00", "Mo -1.75 3.22 0.00", "Mo 1.92 -3.11 0.00", "Mo -3.69 -0.08 0.00", "Mo -1.95 -3.13 0.00"], "next_states_found": [{"higher_by_eV": {"HSE06": 0.02}, "net_spin_μB": 0, "structure": "One Lu lies on a site of Mo, with 6 Te at 2.90 Å and 6 Mo at 3.63 (×2) and 3.67 (×4) Å. Its moments are opposed (a broken-symmetry state), so this isn't a true gap between multiplets."}, {"higher_by_eV": {"HSE06": 0.14}, "net_spin_μB": 4, "structure": "One Lu lies on a site of Mo, with 6 Te at 2.91 Å and 6 Mo at 3.70 Å."}]}, {"charge": -2, "method": "HSE06", "net_spin_μB": 1, "structure": "One Lu lies on a site of Mo, with 6 Te at 2.90 Å and 6 Mo at 3.61 (×2), 3.64 (×2) and 3.70 (×2) Å.", "largest_moments_μB": ["Mo 0.67", "Mo 0.67", "Mo -0.52", "Mo -0.52", "Mo 0.44", "Mo 0.44", "Mo -0.13"], "Bader_charges_e": ["Lu +1.62"], "one_electron_levels_in_the_gap_eV": {"HSE06": ["0.08: up, filled, 62% on Mo, 35% on Te", "0.19 (×2): up, filled, 68% on Mo, 29% on Te", "1.36: up, empty, 59% on Mo, 38% on Te", "0.16: down, filled, 71% on Mo, 27% on Te", "0.34: down, filled, 57% on Mo, 36% on Te, 7% on Lu", "1.15: down, empty, 66% on Mo, 29% on Te, 5% on Lu"], "r²SCAN+rVV10 with spin–orbit coupling": ["0.03: filled", "0.15 (×2): filled", "0.25 (×2): filled", "0.60: empty", "0.99: empty"]}, "charge_correction_eV": 2.65, "nearest_atoms": ["Lu 0.00 0.00 0.00", "Te 1.89 -1.09 1.89", "Te 1.89 -1.09 -1.89", "Te -1.93 -1.10 -1.86", "Te -0.01 2.23 -1.86", "Te -1.93 -1.10 1.86", "Te -0.01 2.23 1.86", "Mo 3.61 -0.04 0.00", "Mo 1.84 -3.11 0.00", "Mo 1.76 3.18 0.00", "Mo -1.87 -3.12 0.00", "Mo -1.74 3.26 0.00", "Mo -3.69 -0.12 0.00"], "next_states_found": [{"higher_by_eV": {"HSE06": 0.27}, "net_spin_μB": 3, "structure": "One Lu lies on a site of Mo, with 6 Te at 2.90 (×4) and 2.92 (×2) Å and 6 Mo at 3.60 (×2), 3.71 (×2) and 3.73 (×2) Å."}]}], "run_times": ["r²SCAN+rVV10 single point in our DFT code (36 atoms): 14 s on 4 vCPUs (AMD EPYC).", "r²SCAN+rVV10 rough relaxations of the search, up to eight in turn, in our DFT code, 19 runs (36 atoms): 35 to 1,914 s each on 4 vCPUs (AMD EPYC 9755).", "relaxations with a learned potential, and not DFT (36 atoms): 2 s on one shared H100.", "r²SCAN+rVV10 single point in our DFT code, 5 runs (108 atoms): 43 to 229 s each on 16 vCPUs (AMD EPYC, AMD EPYC 9755, Intel Xeon 6975P-C).", "r²SCAN+rVV10 relaxation in our DFT code, 10 runs (108 atoms): 183 to 452 s each on 16 vCPUs (AMD EPYC 9755, Intel Xeon 6975P-C).", "HSE06 single point in our DFT code (108 atoms): 14 s on one H100.", "HSE06 relaxation in our DFT code, 15 runs (108 atoms): 14 to 74 s each on one H100.", "HSE06 search for a lower electronic state in our DFT code, 4 runs (108 atoms): 53 to 84 s each on one H100.", "screened hybrid single point in our DFT code (108 atoms): 31 s on one H200.", "screened hybrid single point with a search for a lower electronic state in our DFT code, 4 runs (108 atoms): 145 to 194 s each on one H100.", "rev-vdW-DF2 single point in our DFT code (108 atoms): 26 s on 16 vCPUs (AMD EPYC).", "rev-vdW-DF2 relaxation with a search for a lower electronic state in our DFT code, 4 runs (108 atoms): 344 to 493 s each on 16 vCPUs (AMD EPYC 9755, Intel Xeon 6975P-C).", "r²SCAN+rVV10 search for a lower electronic state in our DFT code, 4 runs (108 atoms): 683 to 4,228 s each on 16 vCPUs (AMD EPYC 9755).", "r²SCAN+rVV10 spin–orbit single point in our DFT code (108 atoms): 15 s on one H200.", "r²SCAN+rVV10 spin–orbit single point with a search for a lower electronic state in our DFT code, 3 runs (108 atoms): 58 to 74 s each on one H100.", "r²SCAN+rVV10 single point in our DFT code (243 atoms): 141 s on 32 vCPUs (AMD EPYC).", "r²SCAN+rVV10 relaxation in our DFT code, 3 runs (243 atoms): 38 to 43 s each on one H100."]}